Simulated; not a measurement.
{"formula": "FrZnVF6", "space_group": "Imma", "property": "band gap", "method": {"name": "HSE06, without phonons or spin–orbit coupling, but for the values that name the coupling", "program": "dft", "known_error": "In our tests on 44 magnetic insulators of 3d metals, HSE06 missed the measured gap, mostly an edge of absorption, by 0.7 eV on average, and was usually too wide."}, "notes": ["Excitations within a partly filled d shell can absorb light far below this gap.", "That is with the moments along c, and is only an estimate, since a magnet's band edges may be other states in the two methods.", "Coordinates of k are in the reciprocal axes of the conventional cell.", "The remaining notes are on the crystal's structure and ground state.", "Nearly all the compounds of Fr from which the hull is built are copies of like elements' compounds, so a missing competing phase is likelier than usual.", "r²SCAN+U can choose the wrong magnetic order, or give one to a crystal that really has none."], "values": {"band_gap_eV": 3.71, "gap_type": "indirect, but nearly direct", "valence_top_at": "Γ", "conduction_bottom_at": "zone-boundary point k = (0, 0, 1)", "least_direct_gap_eV": 3.73, "least_direct_gap_at": "Γ", "band_gap_with_spin_orbit_eV": 3.71, "sizes_of_the_largest_moments_within_atomic_spheres_μB": {"V": 1.53}}, "structure": {"cell": {"a": 7.318, "b": 7.501, "c": 10.461}, "sites": [["Fr", "4e", 0, 0.25, 0.6217], ["Zn", "4c", 0.25, 0.25, 0.25], ["V", "4a", 0, 0, 0], ["F", "4e", 0, 0.25, 0.3202], ["F", "4e", 0, 0.25, 0.9352], ["F", "16j", 0.1869, 0.0518, 0.1226]], "relaxed_in": "r²SCAN+U (U = 1 eV on V)", "starting_structure": "a guess, made by putting other elements into another crystal's structure, with its cell estimated from like compounds, by learned potentials and a fit to DFT's volumes"}, "ground_state": {"method": "r²SCAN+U", "program": "dft", "energy_above_hull_meV_per_atom": 0, "band_gap_eV": 1.9, "band_gap_with_spin_orbit_eV": 1.9, "magnetic_order": "antiferromagnetic"}, "notes_on_the_results": {"notes": ["Spin–orbit coupling doesn't change the gap in r²SCAN+U on this structure, and so is taken not to change HSE06's."]}, "run_times": {"this_property": ["HSE06 single point with band energies (18 atoms, 3×3×3 k-mesh, bands at 5 k-points, spin-polarised): 63 s on 32 vCPUs (Intel Xeon)."]}}